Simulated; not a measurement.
{"formula": "Ba2CuTaS5", "space_group": "Cmc2_1", "property": "plasma frequency and Fermi velocity", "method": {"name": "r²SCAN", "program": "The DFT code and BoltzTraP2 26.3.1", "known_error": "In our tests on 28 metals, its plasma frequencies missed the measured ones by 13% in the median and were mostly too high, most of all in the magnets Fe and FeSn, at 1.7 and 2.6 times the measured."}, "notes": ["BoltzTraP2 interpolated the bands from 12826 irreducible k-points. The sums over the Fermi surface are at 300 K, without spin–orbit coupling. The plasma frequency is Drude's, unscreened. All electrons are taken to have one mean free path λ, which isn't calculated. Correlations that make electrons heavier are left out.", "The remaining notes are on the crystal's structure and ground state.", "r²SCAN puts Cu's and Ag's filled d levels too high, so such a compound's gap is typically 0.6 to 1.1 eV too narrow, and can close."], "caution": "Some of these results are doubtful; see the notes after them.", "structure": {"cell": {"a": 3.854, "b": 17.983, "c": 12.485}, "sites": [["Ba", "4a", 0, 0.1138, 0], ["Ba", "4a", 0, 0.1227, 0.3754], ["Cu", "4a", 0, 0.4208, 0.2488], ["Ta", "4a", 0, 0.1986, 0.677], ["S", "4a", 0, 0.0684, 0.6463], ["S", "4a", 0, 0.2896, 0.0452], ["S", "4a", 0, 0.3004, 0.3135], ["S", "4a", 0, 0.3358, 0.6838], ["S", "4a", 0, 0.4946, 0.3962]], "relaxed_in": "r²SCAN", "starting_structure": "a calculated one from the Alexandria database"}, "values": {"plasma_frequency_eV": 0.55, "rms_fermi_velocity_1e5_m_per_s": 1.73, "resistivity_times_mean_free_path_1e-16_ohm_m2": 302, "lowest_plasma_frequency_eV": 0.32, "highest_plasma_frequency_eV": 0.82, "resistivity_times_mean_free_path_along_best_axis_1e-16_ohm_m2": 156, "resistivity_times_mean_free_path_along_worst_axis_1e-16_ohm_m2": 616}, "ground_state": {"method": "r²SCAN", "program": "dft", "energy_above_hull_meV_per_atom": 82, "magnetic_order": "none"}, "notes_on_the_results": {"notes": ["The plasma frequency is 0.82 eV along a, 0.38 along c and 0.32 along b, with a root mean square of 0.55. On their own k-mesh, these sums have 0.094 states per eV and atom at the Fermi level.", "The resistivity times λ is 156 × 10⁻¹⁶ Ω m² along a, 525 along c and 616 along b, with a harmonic mean of 302.", "In this method it has few carriers, whose number rests on a slight overlap of the bands, so these figures are only rough."]}, "run_times": {"this_property": ["r²SCAN single point with band energies, 30 runs (18 atoms, 120 k-points): from 21 s (bands at 48 k-points) to 1.8 min (bands at 906 k-points) on 16 vCPUs (AMD EPYC), summing to 40 min.", "BoltzTraP2, band interpolation and Boltzmann transport, 5 runs (18 atoms, 6 bands): from 2 s (48 irreducible k-points) to 12 s (1,602 irreducible k-points) on 4 vCPUs (Intel Xeon), summing to 21 s.", "BoltzTraP2, band interpolation and Boltzmann transport, 2 runs (18 atoms, 6 bands): 90 s (4,529 irreducible k-points) and 11 min (12,826 irreducible k-points) on 32 vCPUs.", "Together these used 17 vCPU-hours."]}}